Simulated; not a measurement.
{"formula": "K2Pd(OH)6", "space_group": "R-3", "property": "band gap", "method": {"name": "HSE06, without phonons or spin–orbit coupling, but for the values that name the coupling", "program": "dft", "known_error": "We have no test on such crystals, and in our tests on nine compounds of Pd, Pt or Ir without moments, none an oxide, fluoride or chloride, HSE06 missed the measured gap by 0.3 eV on average, either way."}, "notes": ["If this gap lies between the filled and the empty d levels of Pd, excitations within that shell can absorb light far below it.", "Coordinates of k are in the reciprocal axes of the conventional cell."], "values": {"band_gap_eV": 3.79, "gap_type": "direct", "valence_top_at": "zone-boundary point k = (0, 0.5, 1)", "conduction_bottom_at": "zone-boundary point k = (0, 0.5, 1)", "least_direct_gap_eV": 3.79, "band_gap_with_spin_orbit_eV": 3.79}, "structure": {"cell": {"a": 6.396, "c": 12.611}, "sites": [["K", "6c", 0, 0, 0.2872], ["Pd", "3a", 0, 0, 0], ["O", "18f", 0.0459, 0.4623, 0.7583], ["H", "18f", 0.0194, 0.5763, 0.7995]], "relaxed_in": "r²SCAN", "starting_structure": "a calculated one, made by putting other elements into a structure from the Materials Project or the Crystallography Open Database and relaxing it with the learned potential PET-OMat"}, "ground_state": {"method": "r²SCAN", "program": "dft", "energy_above_hull_meV_per_atom": 0, "band_gap_eV": 2.3, "magnetic_order": "none"}, "notes_on_the_results": {"notes": ["Spin–orbit coupling doesn't change the gap in r²SCAN on this structure, and so is taken not to change HSE06's."]}, "run_times": {"this_property": ["HSE06 single point (15 atoms, 4×4×4 k-mesh): 8 s on 16 vCPUs (AMD EPYC).", "r²SCAN+SOC single point with band energies (15 atoms, 4×4×4 k-mesh, with a search for the band edges over many further k-points): 8 s on 16 vCPUs (AMD EPYC).", "Together these used 4.3 vCPU-minutes.", "Of these, the runs added for a study of the band edges with spin–orbit coupling (methods run: r²SCAN+SOC) used 2.1 vCPU-minutes.", "A calculation may also rest on runs that weren't added for it."]}}